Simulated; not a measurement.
{"formula": "Ti3VZn4", "space_group": "Pmmm", "property": "magnetocrystalline anisotropy and orbital moments", "method": {"name": "r²SCAN with spin–orbit coupling, in the projected form, by second variation, summed by tetrahedra", "program": "dft", "known_error": "On 20 ferromagnetic metals in our tests, given their measured structures and orders, it had the measured easy direction for 16 and the anisotropy constant within a factor of two for 10, but another order can reverse its sign. r²SCAN has no unique form for spins that can tilt. On 60 random magnets with small cells, in the DFT code but with smearing, older PAW data and coarser k-meshes, the spin–orbit part in its multicollinear form, which we trust less, differed from the projected form's by a median of 21%, and had the other sign for 6. In the projected form, second variation came within 10% of self-consistent runs for 56 of the 58 of those that had both."}, "notes": ["The anisotropy is for 0 K, and includes the dipolar energy. We haven't tested the orbital moments against measurements.", "An element's sites are numbered as they come in the structure.", "The remaining notes are on the crystal's structure and ground state.", "r²SCAN can give a metal moments that are too large, or that the real one lacks, and can choose the wrong order."], "caution": "The crystal's structure or ground state is in some doubt; see the notes after the results.", "structure": {"cell": {"a": 3.959, "b": 3.909, "c": 7.75}, "sites": [["Ti", "1a", 0, 0, 0], ["Ti", "2r", 0, 0.5, 0.2545], ["V", "1c", 0, 0, 0.5], ["Zn", "1f", 0.5, 0.5, 0], ["Zn", "1h", 0.5, 0.5, 0.5], ["Zn", "2s", 0.5, 0, 0.2558]], "relaxed_in": "r²SCAN", "starting_structure": "a calculated one from the Alexandria database"}, "values": {"anisotropy_constant_MJ_per_m3": 0.025, "anisotropy_energy_meV_per_magnetic_atom": 0.019, "easy_axis": "b", "hard_axis": "a", "direction_is_clear_of_the_k_point_error": true, "orbital_moments_μB": {"spins along b": {"Ti1": -0.012, "Ti2": -0.009, "V": -0.026}, "spins along c": {"Ti1": -0.012, "Ti2": -0.01, "V": -0.026}}}, "ground_state": {"method": "r²SCAN", "program": "dft", "energy_above_hull_meV_per_atom": 32, "magnetic_order": "antiferromagnetic"}, "notes_on_the_results": {"notes": ["In the calculated order, spins are parallel out to 3.91 Å, and opposed in all of the V–V pairs at 3.96 Å and in all at 5.56 Å. The real crystal's pattern can be another.", "Spin–orbit coupling is added to the collinear state by second variation. In r²SCAN the spin moments within atomic spheres are Ti1 ±0.84; Ti2 ±0.72 and ±0.58; V ±1.75 μB. The magnetic atoms are taken to be those of V.", "The easiest direction is b. Spins along c cost 0.0186 meV per magnetic atom more, and along a, the hardest, 0.0621. The barrier between the first two is K = 0.0249 MJ/m³, to within about 0.0004 from the k-points and how they are summed.", "In meV per magnetic atom, the energy along c less that along b is made of +0.0046 from spin–orbit coupling in second variation with smearing, +0.0000 from removing the smearing and +0.0140 from the dipolar fields between the atoms (without a sample's shape). Half the change in each element's spin–orbit energy is Ti −0.0050, V +0.0044, Zn +0.0051. That splits what two elements cause together equally between them, and would add up to the first part if second order were exact.", "Orbital moments are means over a site's atoms, projected on orthogonalised (Löwdin) atomic orbitals, in second variation, and positive where parallel to the atom's spin.", "The dipolar part is summed over the spin density of the run without spin–orbit coupling. It leaves out each atom's field on itself, taking an atom to be all the points that lie nearest to it. With touching spheres as the atoms, it would be +0.0137 meV per magnetic atom, in place of +0.0140.", "In its projected form, r²SCAN sees the spin density only along the direction that is being tested, so a tilt of the spins away from that direction has no exchange field.", "The finest k-mesh has 1,200 points. The directions' energies are summed on it by tetrahedra, which have no smearing but converge more slowly with the k-mesh. The density, the spin and orbital moments and the elements' shares have a Gaussian smearing of 0.1 eV. The PAW data and the cutoff, of 429 eV, are the defaults of the DFT code.", "The remaining notes are on the crystal's structure and ground state.", "In its magnetic order, a distortion shifts atoms by up to 0.01 Å, which is averaged out in the structure that is given."]}, "run_times": {"this_property": ["r²SCAN single point (16 atoms, 150 k-points, spin-polarised): 51 s on 8 vCPUs (Intel Xeon).", "NumPy and SciPy, dipolar sum over the spin density: 9 s on 8 vCPUs (Intel Xeon).", "r²SCAN single point with force-theorem magnetic anisotropy, continued from the converged state (16 atoms, 150 k-points, 1,200-point k-mesh for the non-self-consistent bands, spin-polarised): 12 min on 8 vCPUs (Intel Xeon).", "Together these used 1.7 vCPU-hours."]}}